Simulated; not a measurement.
{"material": "amorphous Zr₅₀Ti₃₁Al₁₉", "nominal_atomic_percent": {"Al": 19.0, "Ti": 31.0, "Zr": 50.0}, "how_its_cells_were_made": "The learned potential PET-MAD-S 1.6 cooled 6 melts of about 100 atoms (starting temperature 2000 to 2500 K) at 22 to 27 K/ps, with its pressure corrected to DFT's, to 45% of their starting temperature, and then to 300 K in a few ps. VASP, in r²SCAN at one k-point, without spin, then relaxed each glass's atoms and volume at 0 K. So fast a quench leaves more disorder than a real glass has, and the composition may really crystallise or unmix.", "cell": "Number 6 of 6. One cell's values scatter about the glass's.", "atoms_in_the_cell": {"Al": 20, "Ti": 32, "Zr": 52}, "structure": {"method": "A learned potential's quench, relaxed in r²SCAN by VASP.", "cubic_cell_side_angstrom": 12.786, "positions_angstrom": {"Al": [[10.28, 7.34, 10.43], [6.42, 7.08, 5.49], [1.14, 0.6, 12.73], [5.25, 2.66, 12.64], [3.68, 1.95, 8.61], [12.11, 4.19, 1.1], [4.16, 3.74, 6.78], [8.69, 0.42, 8.82], [6.47, 7.94, 8.05], [12.05, 12.35, 5.87], [9.53, 2.68, 7.41], [2.85, 11.18, 6.19], [11.19, 2.77, 3.01], [9.87, 5.1, 8.91], [1.96, 7.45, 9.16], [10.67, 1.95, 10.61], [8.77, 6.77, 12.63], [6.74, 1.3, 4.38], [12.39, 11.19, 0.42], [6.48, 12.13, 6.08]], "Ti": [[8.44, 2.22, 12.66], [7.19, 4.57, 12.39], [11.22, 8.05, 5.36], [1.12, 5.84, 6.92], [4.07, 0.94, 6.16], [3.2, 8.54, 11.64], [10.69, 10.37, 6.95], [6.73, 3.0, 2.11], [1.62, 6.28, 11.8], [3.64, 0.87, 1.18], [3.97, 7.34, 1.52], [7.56, 11.42, 3.5], [12.24, 8.03, 7.88], [11.66, 5.47, 3.49], [8.19, 3.12, 9.84], [12.64, 3.97, 11.37], [4.18, 4.38, 1.99], [1.53, 3.02, 7.17], [11.29, 0.56, 8.15], [6.35, 0.39, 1.18], [5.19, 10.8, 11.08], [12.49, 5.84, 9.43], [10.02, 4.53, 11.57], [2.14, 8.44, 6.55], [4.62, 12.17, 8.26], [11.33, 1.53, 0.44], [9.81, 11.25, 1.63], [7.65, 5.98, 10.1], [10.27, 10.52, 4.26], [11.93, 3.35, 8.63], [0.91, 7.15, 4.39], [4.43, 5.35, 12.35]], "Zr": [[0.46, 10.12, 4.92], [5.14, 9.61, 6.04], [7.59, 8.85, 10.55], [1.48, 4.2, 4.55], [11.15, 5.23, 6.4], [5.48, 3.81, 9.89], [9.3, 7.67, 7.67], [6.08, 4.22, 4.75], [1.42, 8.85, 0.93], [1.51, 0.28, 7.82], [1.79, 11.79, 2.29], [6.72, 6.1, 2.31], [3.99, 9.51, 8.83], [0.05, 8.84, 10.87], [1.66, 0.77, 4.75], [1.56, 5.82, 1.91], [12.11, 12.14, 10.58], [4.83, 6.86, 10.18], [3.71, 0.7, 11.09], [7.08, 10.82, 8.51], [2.47, 4.53, 9.66], [4.09, 6.51, 7.32], [5.97, 8.85, 3.16], [8.92, 8.49, 2.26], [11.87, 2.33, 5.68], [2.12, 11.06, 11.36], [11.66, 6.79, 0.34], [6.2, 8.03, 0.05], [3.84, 6.31, 4.32], [9.0, 1.05, 2.51], [0.64, 10.45, 8.28], [2.97, 9.18, 3.7], [4.18, 10.62, 0.95], [7.42, 4.99, 7.34], [6.59, 1.94, 7.4], [1.07, 2.27, 2.28], [9.24, 0.17, 5.8], [9.21, 12.45, 11.66], [8.13, 9.61, 5.64], [8.93, 3.42, 4.68], [11.86, 9.02, 2.52], [4.6, 11.99, 3.69], [10.22, 9.47, 12.44], [7.3, 10.66, 0.52], [9.99, 10.27, 9.51], [6.52, 0.81, 10.7], [1.01, 1.83, 10.2], [11.89, 12.67, 3.04], [9.29, 4.49, 1.69], [2.38, 3.35, 12.59], [3.98, 2.29, 3.69], [8.99, 6.45, 4.52]]}}, "density": {"method": "The volume that VASP's r²SCAN gave after the learned potential's quench.", "known_error": "Against 31 measured amorphous metals it was 3% high on average, and its root-mean-square error in a change was 9%.", "g_per_cm3": 5.41}, "resistivity": {"method": "Calculated by the Kubo–Greenwood formula, in r²SCAN without spin, by our plane-wave PAW DFT code, at 500 eV on a shifted 3×3×3 mesh. The formula's delta function is broadened to a half-width of 0.1 eV at 1/e of its height. The conductivity is averaged over the axes. The structure is VASP's relaxed one, with no thermal motion, so the temperature enters only by the Fermi function. Spin–orbit coupling, localisation beyond the cell, and a real sample's impurities, voids and surfaces are left out.", "known_error": "It narrowly missed our bar on 93 measured amorphous metals with under 40% of Mn, Fe and Co. It was about 10% low on average, and the root-mean-square error of the logarithm was 26% (32% among films), against 53% for one constant. By a split made afterwards, the 71 that are based on transition metals give 21% against 28%, with 83% of clearly different pairs in the right order, where our bar is 85%. All ten that measure over 300 µΩ cm came out at 0.4 to 0.7 of that. Only one of the 93 held nitrogen, and none was a boride or phosphide of an early transition metal.", "cautions": ["Some of these results are doubtful; see the notes after them."], "at_300_k_microohm_cm": 186.0, "at_other_broadenings_microohm_cm": {"0.05 eV": 186.0, "0.2 eV": 173.0, "0.4 eV": 161.0}, "notes_on_the_results": {"cautions": ["In this cell, the program found no broadening at which the conductivity is level at 300 K.", "Among the checked alloys that were calculated at 100 to 200 µΩ cm, one constant did as well as this method (22%), so a small difference from another such alloy may not be real."]}}, "density_of_states": {"method": "Our sums over the same levels, in r²SCAN without spin, by our plane-wave PAW DFT code, each broadened by exp(−x²/s²) with s = 0.15 eV, and counting both spins.", "known_error": "It wasn't checked against measurements. A measured Sommerfeld coefficient is larger than the bare one, by the electrons' coupling to vibrations and spins.", "at_the_fermi_level_per_ev_and_atom": 1.0}, "run_times": ["r²SCAN ground state and Kubo–Greenwood sums in our DFT code (104 atoms): 384 s on 16 vCPUs (AMD EPYC)."]}